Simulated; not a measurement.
{"formula": "Cu6GeWS8", "space_group": "P6_3mc", "property": "infrared spectrum", "method": {"name": "r²SCAN, from the harmonic vibrations at Γ and the Born charges", "program": "dft", "known_error": "In our tests of r²SCAN on 200 measured infrared and Raman lines of 41 crystals, half of the frequencies were within 1.6% and nine in ten within 7%, soft ones worst, but no intensity was compared with a measurement."}, "notes": ["By symmetry, the optical modes are 16E2, seen in Raman spectra alone; 11A1 + 15E1, seen in both Raman and infrared spectra; and 4A2 + 12B1 + 4B2, seen in neither.", "Only a few kinds of bond are examined in naming a mode's motion, so it may also stretch others.", "The lines are at their harmonic, transverse frequencies. Stability away from Γ wasn't calculated. Intensities are areas, averaged over directions and for a mole of the formula as it's written. A relative one has the largest as 100, and is null where symmetry forbids the line. Brackets give the direction of the field that is absorbed. Only the main shares of the kinetic energy are given.", "The values leave out spin–orbit coupling.", "The remaining notes are on the crystal's structure and ground state.", "r²SCAN puts Cu's and Ag's filled d levels too high, so such a compound's gap is typically 0.6 to 1.1 eV too narrow, and can close."], "structure": {"cell": {"a": 7.516, "c": 12.354}, "sites": [["Cu", "6c", 0.1615, 0.8385, 0], ["Cu", "6c", 0.4968, 0.5032, 0.2487], ["Ge", "2a", 0, 0, 0.2471], ["W", "2b", "1/3", "2/3", 0.8762], ["S", "2a", 0, 0, 0.429], ["S", "2b", "1/3", "2/3", 0.6938], ["S", "6c", 0.164, 0.836, 0.1851], ["S", "6c", 0.4969, 0.5031, 0.9363]], "relaxed_in": "r²SCAN", "starting_structure": "a measured one from the Crystallography Open Database"}, "values": {"infrared_active_lines": 26, "strongest_line_cm-1": 345, "its_intensity_km_per_mol": 626, "total_intensity_km_per_mol": 1500, "highest_polar_longitudinal_frequency_cm-1": 441, "lines": [{"frequency_cm-1": 40, "symmetry": "E2", "relative_intensity": null, "raman_active": true, "kinetic_energy": "Cu 47%, S 25%, W 23%"}, {"frequency_cm-1": 58, "symmetry": "E2", "relative_intensity": null, "raman_active": true, "kinetic_energy": "Cu 72%, S 25%"}, {"frequency_cm-1": 58, "symmetry": "B2", "relative_intensity": null, "raman_active": false, "kinetic_energy": "Cu 78%, S 22%"}, {"frequency_cm-1": 71, "symmetry": "E1 (⊥ c)", "relative_intensity": 0, "raman_active": true, "kinetic_energy": "Cu 71%, S 20%"}, {"frequency_cm-1": 72, "symmetry": "B1", "relative_intensity": null, "raman_active": false, "kinetic_energy": "Cu 41%, W 37%, S 19%"}, {"frequency_cm-1": 75, "symmetry": "A2", "relative_intensity": null, "raman_active": false, "kinetic_energy": "Cu 83%, S 17%"}, {"frequency_cm-1": 78, "symmetry": "E1 (⊥ c)", "relative_intensity": 0, "raman_active": true, "kinetic_energy": "Cu 63%, S 18%"}, {"frequency_cm-1": 80, "symmetry": "A2", "relative_intensity": null, "raman_active": false, "kinetic_energy": "Cu 84%, S 16%"}, {"frequency_cm-1": 84, "symmetry": "E2", "relative_intensity": null, "raman_active": true, "kinetic_energy": "Cu 42%, Ge 29%, S 21%"}, {"frequency_cm-1": 88, "symmetry": "B2", "relative_intensity": null, "raman_active": false, "kinetic_energy": "Cu 87%"}, {"frequency_cm-1": 91, "symmetry": "E2", "relative_intensity": null, "raman_active": true, "kinetic_energy": "Cu 85%"}, {"frequency_cm-1": 98, "symmetry": "E1 (⊥ c)", "relative_intensity": 0, "raman_active": true, "kinetic_energy": "Cu 77%, S 16%"}, {"frequency_cm-1": 99, "symmetry": "A1 (∥ c)", "relative_intensity": 0, "raman_active": true, "kinetic_energy": "Cu 41%, Ge 22%, S 19%"}, {"frequency_cm-1": 120, "symmetry": "E1 (⊥ c)", "relative_intensity": 1, "raman_active": true, "kinetic_energy": "Cu 68%, S 18%"}, {"frequency_cm-1": 121, "symmetry": "E2", "relative_intensity": null, "raman_active": true, "kinetic_energy": "Cu 82%"}, {"frequency_cm-1": 122, "symmetry": "B1", "relative_intensity": null, "raman_active": false, "kinetic_energy": "Cu 66%, Ge 22%"}, {"frequency_cm-1": 125, "symmetry": "E2", "relative_intensity": null, "raman_active": true, "kinetic_energy": "Cu 86%"}, {"frequency_cm-1": 129, "symmetry": "E1 (⊥ c)", "relative_intensity": 0, "raman_active": true, "kinetic_energy": "Cu 89%"}, {"frequency_cm-1": 129, "symmetry": "A1 (∥ c)", "relative_intensity": 0, "raman_active": true, "kinetic_energy": "Cu 85%"}, {"frequency_cm-1": 129, "symmetry": "B1", "relative_intensity": null, "raman_active": false, "kinetic_energy": "Cu 86%"}, {"frequency_cm-1": 141, "symmetry": "B1", "relative_intensity": null, "raman_active": false, "kinetic_energy": "Cu 37%, W 26%, Ge 22%"}, {"frequency_cm-1": 151, "symmetry": "E2", "relative_intensity": null, "raman_active": true, "kinetic_energy": "Cu 41%, W 30%, S 17%"}, {"frequency_cm-1": 155, "symmetry": "A1 (∥ c)", "relative_intensity": 2, "raman_active": true, "kinetic_energy": "Cu 49%, W 25%"}, {"frequency_cm-1": 155, "symmetry": "E1 (⊥ c)", "relative_intensity": 2, "raman_active": true, "kinetic_energy": "Cu 48%, W 37%, S 15%"}, {"frequency_cm-1": 165, "symmetry": "B1", "relative_intensity": null, "raman_active": false, "kinetic_energy": "Cu 80%"}, {"frequency_cm-1": 165, "symmetry": "E1 (⊥ c)", "relative_intensity": 3, "raman_active": true, "kinetic_energy": "Cu 65%, Ge 21%"}, {"frequency_cm-1": 169, "symmetry": "A1 (∥ c)", "relative_intensity": 0, "raman_active": true, "kinetic_energy": "Cu 99%"}, {"frequency_cm-1": 176, "symmetry": "E2", "relative_intensity": null, "raman_active": true, "kinetic_energy": "Cu 66%, Ge 17%"}, {"frequency_cm-1": 184, "symmetry": "B1", "relative_intensity": null, "raman_active": false, "kinetic_energy": "Cu 66%, Ge 22%"}, {"frequency_cm-1": 185, "symmetry": "A1 (∥ c)", "relative_intensity": 0, "raman_active": true, "kinetic_energy": "Cu 62%, Ge 26%"}, {"frequency_cm-1": 239, "symmetry": "E2", "relative_intensity": null, "raman_active": true, "kinetic_energy": "S 79%, Cu 21%"}, {"frequency_cm-1": 240, "symmetry": "E1 (⊥ c)", "relative_intensity": 0, "raman_active": true, "kinetic_energy": "S 82%, Cu 18%"}, {"frequency_cm-1": 241, "symmetry": "B2", "relative_intensity": null, "raman_active": false, "kinetic_energy": "S 82%, Cu 18%"}, {"frequency_cm-1": 241, "symmetry": "A2", "relative_intensity": null, "raman_active": false, "kinetic_energy": "S 84%, Cu 16%"}, {"frequency_cm-1": 257, "symmetry": "E2", "relative_intensity": null, "raman_active": true, "kinetic_energy": "S 82%, Cu 18%"}, {"frequency_cm-1": 258, "symmetry": "E1 (⊥ c)", "relative_intensity": 3, "raman_active": true, "kinetic_energy": "S 81%, Cu 18%"}, {"frequency_cm-1": 260, "symmetry": "E1 (⊥ c)", "relative_intensity": 3, "raman_active": true, "kinetic_energy": "S 82%, Cu 17%"}, {"frequency_cm-1": 262, "symmetry": "A1 (∥ c)", "relative_intensity": 5, "raman_active": true, "kinetic_energy": "S 82%"}, {"frequency_cm-1": 262, "symmetry": "E2", "relative_intensity": null, "raman_active": true, "kinetic_energy": "S 83%, Cu 15%"}, {"frequency_cm-1": 265, "symmetry": "B1", "relative_intensity": null, "raman_active": false, "kinetic_energy": "S 90%"}, {"frequency_cm-1": 273, "symmetry": "A2", "relative_intensity": null, "raman_active": false, "kinetic_energy": "S 83%, Cu 17%"}, {"frequency_cm-1": 274, "symmetry": "B2", "relative_intensity": null, "raman_active": false, "kinetic_energy": "S 84%, Cu 16%"}, {"frequency_cm-1": 281, "symmetry": "E1 (⊥ c)", "relative_intensity": 4, "raman_active": true, "kinetic_energy": "S 91%"}, {"frequency_cm-1": 283, "symmetry": "E2", "relative_intensity": null, "raman_active": true, "kinetic_energy": "S 81%, Cu 18%"}, {"frequency_cm-1": 295, "symmetry": "A1 (∥ c)", "relative_intensity": 14, "raman_active": true, "kinetic_energy": "S 90%"}, {"frequency_cm-1": 296, "symmetry": "E2", "relative_intensity": null, "raman_active": true, "kinetic_energy": "S 96%"}, {"frequency_cm-1": 298, "symmetry": "E1 (⊥ c)", "relative_intensity": 5, "raman_active": true, "kinetic_energy": "S 97%"}, {"frequency_cm-1": 298, "symmetry": "B1", "relative_intensity": null, "raman_active": false, "kinetic_energy": "S 88%"}, {"frequency_cm-1": 309, "symmetry": "E2", "relative_intensity": null, "raman_active": true, "kinetic_energy": "S 96%"}, {"frequency_cm-1": 310, "symmetry": "E1 (⊥ c)", "relative_intensity": 23, "raman_active": true, "kinetic_energy": "S 85%"}, {"frequency_cm-1": 336, "symmetry": "A1 (∥ c)", "relative_intensity": 1, "raman_active": true, "kinetic_energy": "S 99%", "motion": "stretches Ge–S"}, {"frequency_cm-1": 338, "symmetry": "B1", "relative_intensity": null, "raman_active": false, "kinetic_energy": "S 99%", "motion": "stretches Ge–S"}, {"frequency_cm-1": 345, "symmetry": "E1 (⊥ c)", "relative_intensity": 100, "raman_active": true, "kinetic_energy": "S 70%, Ge 30%", "motion": "stretches Ge–S"}, {"frequency_cm-1": 346, "symmetry": "E2", "relative_intensity": null, "raman_active": true, "kinetic_energy": "S 68%, Ge 32%", "motion": "stretches Ge–S"}, {"frequency_cm-1": 377, "symmetry": "A1 (∥ c)", "relative_intensity": 30, "raman_active": true, "kinetic_energy": "S 75%, Ge 24%", "motion": "stretches Ge–S"}, {"frequency_cm-1": 379, "symmetry": "B1", "relative_intensity": null, "raman_active": false, "kinetic_energy": "S 70%, Ge 29%", "motion": "stretches Ge–S"}, {"frequency_cm-1": 427, "symmetry": "E1 (⊥ c)", "relative_intensity": 29, "raman_active": true, "kinetic_energy": "S 81%, W 17%", "motion": "stretches W–S"}, {"frequency_cm-1": 427, "symmetry": "E2", "relative_intensity": null, "raman_active": true, "kinetic_energy": "S 81%, W 17%", "motion": "stretches W–S"}, {"frequency_cm-1": 428, "symmetry": "A1 (∥ c)", "relative_intensity": 14, "raman_active": true, "kinetic_energy": "S 81%, W 17%", "motion": "stretches W–S"}, {"frequency_cm-1": 432, "symmetry": "B1", "relative_intensity": null, "raman_active": false, "kinetic_energy": "S 81%, W 17%", "motion": "stretches W–S"}, {"frequency_cm-1": 440, "symmetry": "B1", "relative_intensity": null, "raman_active": false, "kinetic_energy": "S 99%", "motion": "stretches W–S"}, {"frequency_cm-1": 441, "symmetry": "A1 (∥ c)", "relative_intensity": 0, "raman_active": true, "kinetic_energy": "S 99%", "motion": "stretches W–S"}]}, "ground_state": {"method": "r²SCAN", "program": "dft", "energy_above_hull_meV_per_atom": 0, "magnetic_order": "none"}, "notes_on_the_results": {"notes": ["The Born charges, as means over directions and each element's atoms, are 0.56 for Cu, 2.74 for Ge, 1.12 for W and −0.90 for S. A line's dipole needn't follow from the mean Born charges, since their principal values run from 0.29 to 1.01 for Cu and from −2.44 to 0.00 for S."]}, "run_times": {"this_property": ["r²SCAN DFPT Γ-point phonons, permittivity and Born charges with their ground state (32 atoms, 48 k-points, further k-points of its own for the field's response): 6.5 min on 16 vCPUs (Intel Xeon)."]}}